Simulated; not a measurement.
{"formula": "Mg2Ga2Se5", "space_group": "P-3m1", "property": "surface energy and band edges", "of": {"face": "(0 0 0 1)", "termination": "Se, with Ga at 1.08 Å beneath it as cut"}, "method": {"name": "r²SCAN+rVV10 on a slab, with HSE06 for the band edges that are marked so", "program": "dft", "known_error": "In our tests on ten faces, ionisation energies were on average 0.4 eV off in HSE06 and 0.8 in r²SCAN, and up to 1.1 and 1.7 too low (MgO), and seven faces' affinities 0.3 and 0.4 eV off on average, and up to 0.9 and 1.2; the surface energy is untested."}, "notes": ["Layers, chains or molecules can stay where the learned potential left them, with forces under the limit, so the outer atoms' moves are unsure.", "The cut breaks no bond between nearest neighbours.", "The slab is bare and stoichiometric. A learned potential (PET-OMat) chose its cut and starting positions, from which r²SCAN+rVV10 relaxed it, with its middle held. A reconstruction may have been missed."], "caution": "The crystal's structure or ground state is in some doubt; see the notes after the results.", "structure": {"cell": {"a": 3.881, "c": 16.001}, "sites": [["Mg", "2d", "1/3", "2/3", 0.0995], ["Ga", "2d", "1/3", "2/3", 0.6696], ["Se", "1a", 0, 0, 0], ["Se", "2d", "1/3", "2/3", 0.3978], ["Se", "2d", "1/3", "2/3", 0.8137]], "relaxed_in": "r²SCAN+rVV10", "starting_structure": "a calculated one, made by putting other elements into a structure from the Materials Project or the Crystallography Open Database and relaxing it with the learned potential PET-OMat", "slab": {"atoms": 18, "thickness_A": 32.0, "surface_cell": {"a": 3.88, "b": 3.88, "gamma": 120.0}}}, "values": {"surface_energy_J_per_m2": 0.13, "cleavage_energy_meV_per_A2": 16.0, "ionisation_energy_eV": 5.3, "electron_affinity_eV": 4.36, "ionisation_energy_hse06_eV": 5.53, "electron_affinity_hse06_eV": 4.15, "gap_at_face_eV": 0.94, "tensile_surface_stress_averaged_over_directions_N_per_m": 0.1, "outer_atoms_move_out_from_slab_middle_A": {"Se": 0.0}}, "ground_state": {"method": "r²SCAN+rVV10", "program": "dft", "energy_above_hull_meV_per_atom": 8, "magnetic_order": "none"}, "notes_on_the_results": {"notes": ["The remaining notes are on the crystal's structure and ground state.", "At its size, the gap in r²SCAN+rVV10 is typically 20 to 40% too narrow, by our tests, and can be under half the real one."]}, "run_times": {"this_property": ["The learned potential PET-OMat, first guess at the structure, which DFT may not use (9 atoms): 7 s on 4 vCPUs (AMD EPYC).", "The learned potential PET-OMat, screening and relaxations of candidate slabs (at most 128 atoms, 14 faces): 4.0 min on 16 vCPUs (AMD EPYC).", "r²SCAN+rVV10 relaxation in a fixed cell (9 atoms, 36 k-points, cell with vacuum, 2 steps): 18 s on 4 vCPUs (Intel Xeon).", "r²SCAN+rVV10 relaxation in a fixed cell (18 atoms, 36 k-points, cell with vacuum, 2 steps): 11 s on 16 vCPUs (Intel Xeon).", "r²SCAN+rVV10 single point, 4 runs: from 8 s (9 atoms, 25 k-points, cell with vacuum) to 34 s (18 atoms, 64 k-points, cell with vacuum) on 4 vCPUs (Intel Xeon), summing to 75 s.", "r²SCAN+rVV10 single point with band energies (18 atoms, 64 k-points, bands at 16 k-points, cell with vacuum): 18 s on 16 vCPUs (Intel Xeon).", "r²SCAN+rVV10 single point with band energies, 2 runs (9 atoms, bands at 1 k-point): 15 s (98 k-points) and 18 s (144 k-points) on 4 vCPUs (Intel Xeon).", "HSE06 single point (9 atoms, 98 k-points): 17 s on 16 vCPUs (AMD EPYC).", "HSE06 single point (9 atoms, 25 k-points, cell with vacuum): 12 s on 16 vCPUs (Intel Xeon).", "Together these used 89 vCPU-minutes."]}}